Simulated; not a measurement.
{"formula": "Gd(SO4)F", "space_group": "Pnma", "property": "band gap and magnetic moments under pressure", "method": {"name": "r²SCAN, from cells of slightly less and more volume with the shape and atoms relaxed, at 0 K", "program": "dft", "known_error": "In our tests of r²SCAN on nine mostly stiff crystals without moments, the gap's dE/d ln V was on average 1.0 eV from the measured one and its dE/dP 7 meV per GPa, though a soft crystal's error per GPa can be many times that, and those tests say nothing of a magnet's slopes."}, "notes": ["The remaining notes are on the crystal's structure and ground state.", "The gap in r²SCAN is typically 20 to 30% too narrow, by our tests.", "r²SCAN can choose the wrong magnetic order, or give one to a crystal that really has none."], "caution": "The crystal's structure or ground state is in some doubt; see the notes after the results.", "structure": {"cell": {"a": 8.449, "b": 7.039, "c": 6.443}, "sites": [["Gd", "4c", 0.0532, 0.25, 0.1496], ["S", "4c", 0.4076, 0.25, 0.8127], ["O", "4c", 0.0177, 0.25, 0.5133], ["O", "4c", 0.243, 0.25, 0.8786], ["O", "8d", 0.0606, 0.5835, 0.1739], ["F", "4c", 0.2927, 0.25, 0.2986]], "relaxed_in": "r²SCAN", "starting_structure": "a calculated one from the Materials Project"}, "values": {"gap_slope_with_pressure_meV_per_GPa": 78.0, "gap_slope_with_log_volume_eV": -8.05, "least_direct_gap_slope_with_log_volume_eV": -8.05, "log_moment_slope_with_log_volume": 0.01, "hydrostatic_bulk_modulus_GPa": 103}, "ground_state": {"method": "r²SCAN", "program": "dft", "energy_above_hull_meV_per_atom": 0, "band_gap_eV": 5.05, "magnetic_order": "antiferromagnetic", "kind_of_order_is_decided_in_this_method": false}, "notes_on_the_results": {"notes": ["With 2% less and more volume (steps of 0.02 in ln V), and the shape and atoms relaxed, in the same magnetic order, the pressure changes by +2.15 and −1.98 GPa, which is a bulk modulus of 103 GPa. Each 1% of volume changes a by 0.33%, b by 0.37% and c by 0.30%.", "The r²SCAN gap changes by +157 meV when squeezed and by −165 meV when stretched, so dE/d ln V is −8.05 eV and dE/dP is 78.0 meV per GPa.", "The gap stays direct, so the least direct gap has nearly the same slope.", "The integral of the spin density's size, which is 1.01 μB per atom, changes by −0.02% when squeezed and by +0.02% when stretched, so d ln m/d ln V is 0.01.", "The remaining notes are on the crystal's structure and ground state.", "The magnetic order is undecided, since the lowest states are too close to rank with confidence.", "The gap depends on the order: in r²SCAN and on the same k-points, another state, with a net moment of 3.5 μB per formula unit, has a gap that is 0.07 eV narrower."]}, "run_times": {"this_property": ["r²SCAN relaxation in a fixed cell, 6 runs (28 atoms, 96 k-points, spin-polarised): from 60 s (3 steps) to 1.8 min (5 steps) on 16 vCPUs (AMD EPYC), summing to 8.5 min.", "r²SCAN single point with band energies, 3 runs (28 atoms, 96 k-points, spin-polarised): from 43 s (bands at 30 k-points) to 53 s (bands at 47 k-points) on 16 vCPUs (AMD EPYC), summing to 2.4 min.", "Together these used 2.9 vCPU-hours."]}}